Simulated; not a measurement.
{"formula": "AcCr4Am3O12", "space_group": "Pm", "property": "magnetic ground state among collinear orders", "method": {"name": "r²SCAN+U (U = 1 eV on Cr)", "program": "dft", "known_error": "On oxides and halides with a U in our tests, it told rightly whether a magnet has a net moment or is an antiferromagnet in 158 of 184, missed measured ordered moments by 0.3 μB on average, and gave an order to 10 of 11 that really have none."}, "notes": ["The moments are spins alone, and a site's is that within a sphere whose radius is about 0.4 of its atom's shortest bond.", "A label such as Cr1 counts that element's sites, in the structure's order.", "The values with spin–orbit coupling rest on a further run, with no atom moved and the spins started along c. All the others leave it out.", "Nearly all the compounds of Am from which the hull is built are copies of like elements' compounds, so a missing competing phase is likelier than usual.", "A partly filled 5f shell has several states in r²SCAN, and a calculation can end in one that is up to 0.1 eV per atom above the lowest, with another gap and another ranking of the magnetic orders. In our tests against measurement, r²SCAN bound trivalent americium too weakly, by about 0.8 eV for each Am atom, and tetravalent by 0.4. So it can make americium divalent where it really isn't.", "The moments on americium are the spins alone, without the orbital moment. In trivalent americium, the usual kind, the orbital moment cancels the spin, so americium may really have no moment.", "The fillings of the 5f orbitals in these states weren't compared, so some of the difference between them may not be a coupling of the spins.", "r²SCAN puts the filled 5f levels of americium too high and the empty ones too low, so the real gap may be much wider than r²SCAN's, as it was by 1.5 to 2 eV in our tests of three dioxides."], "caution": "Some of these results are doubtful; see the notes after them.", "structure": {"cell": {"a": 5.458, "b": 7.808, "c": 5.48, "beta": 89.74}, "sites": [["Cr", "2c", 0, 0.2537, 0], ["Cr", "2c", 0.4989, 0.2539, 0.4984], ["Ac", "1a", 0.0045, 0, 0.4753], ["Am", "1a", 0.5006, 0, 0.9669], ["Am", "1b", 0.4988, 0.5, 0.0293], ["Am", "1b", 0.9985, 0.5, 0.5337], ["O", "1a", 0.5406, 0, 0.5217], ["O", "1a", 0.9339, 0, -0.0021], ["O", "1b", 0.0649, 0.5, 0.9925], ["O", "1b", 0.4327, 0.5, 0.474], ["O", "2c", 0.2039, 0.2354, 0.7043], ["O", "2c", 0.3032, 0.2179, 0.1952], ["O", "2c", 0.7009, 0.2838, 0.7977], ["O", "2c", 0.7982, 0.2853, 0.298]], "relaxed_in": "r²SCAN+U (U = 1 eV on Cr)", "starting_structure": "a guess, made by putting other elements into another crystal's structure, with its cell estimated from like compounds, by learned potentials and a fit to DFT's volumes"}, "values": {"magnetic_order": "ferrimagnetic", "kind_of_order_is_decided_in_this_method": true, "net_moment_μB_per_formula_unit": 18.0, "magnetisation_T": 0.9, "site_moments_μB": {"Cr1": [2.36, -2.36], "Cr2": [2.36, -2.36], "Am1": 5.49, "Am2": 5.49, "Am3": 5.49, "O6": -0.03, "O7": -0.03}, "with_spin_orbit": {"sizes_of_spin_moments_μB": {"Cr": 2.35, "Am": 5.3}, "net_spin_moment_μB_per_formula_unit": 17.5}, "without_it_on_the_same_k_points": {"sizes_of_spin_moments_μB": {"Cr": 2.35, "Am": 5.49}, "net_spin_moment_μB_per_formula_unit": 18.0}, "list_of_orders": [{"order": "the ground state's order (spins opposed in half of the Am3–Cr1 pairs at 3.19 Å, none of the Am2–Am3 pairs at 3.81 Å, all of the Cr2–Cr2 pairs at 3.83 Å, all of the Cr1–Cr1 pairs at 3.84 Å, all of the Cr1–Cr2 pairs at 3.87 Å and none of the Am1–Am2 pairs at 3.91 Å)", "energy_meV_per_magnetic_atom": -42}, {"order": "spins opposed in half of the Am3–Cr1 pairs at 3.19 Å, all of the Am2–Am3 pairs at 3.81 Å, all of the Cr2–Cr2 pairs at 3.83 Å, all of the Cr1–Cr1 pairs at 3.84 Å, all of the Cr1–Cr2 pairs at 3.87 Å and all of the Am1–Am2 pairs at 3.91 Å", "energy_meV_per_magnetic_atom": -40}, {"order": "spins opposed in half of the Am3–Cr1 pairs at 3.19 Å, none of the Am2–Am3 pairs at 3.81 Å, all of the Cr2–Cr2 pairs at 3.83 Å, all of the Cr1–Cr1 pairs at 3.84 Å, all of the Cr1–Cr2 pairs at 3.87 Å and all of the Am1–Am2 pairs at 3.91 Å", "energy_meV_per_magnetic_atom": -38}, {"order": "Am opposed to Cr (spins opposed in all of the Am3–Cr1 pairs at 3.19 Å, none of the Am2–Am3 pairs at 3.81 Å, none of the Cr2–Cr2 pairs at 3.83 Å, none of the Cr1–Cr1 pairs at 3.84 Å, none of the Cr1–Cr2 pairs at 3.87 Å and none of the Am1–Am2 pairs at 3.91 Å)", "energy_meV_per_magnetic_atom": -24}, {"order": "parallel spins", "energy_meV_per_magnetic_atom": 0}]}, "ground_state": {"method": "r²SCAN+U", "program": "dft", "energy_above_hull_meV_per_atom": 13}, "notes_on_the_results": {"notes": ["By their coarse meshes of k-points, the list's energies can be several meV off.", "Spins are opposed in half of the Am3–Cr1 pairs at 3.20 Å and in half of the Am2–Cr2 pairs at 3.21 Å. The pairs that O bridges at over 140° are Cr–O–Cr at 3.84 to 3.96 Å (151 to 165°), all opposed; and Am–O–Am at 5.31 to 5.48 Å (161 to 173°), all parallel.", "This is the lowest state found from 57 collinear starts. The list's distances and energies, per Cr or Am atom, are from rougher runs with fewer k-points, on the structure to which parallel spins first relaxed. With the two compared states relaxed and with the full k-points, this state lies 43 meV per Cr or Am atom below parallel spins. The list leaves out further states, from −38 up.", "The electrons with a U may settle in several states, and this is the lowest that a search found in this cell."]}}